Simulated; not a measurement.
{"material": "rutile TiO₂ with 1 In for Ti and 1 P for Ti in 16 formula units, in the lowest arrangement found, stress-free", "wanted": "its energy against competing phases", "series": ["rutile TiO₂ with 1 M for Ti and 1 P for Ti in 16 formula units, in the lowest arrangement found, stress-free: M changes", "rutile TiO₂ with n times 1 In for Ti and 1 P for Ti, in the lowest arrangement found, stress-free: the share changes", "rutile TiO₂ with 1 In for Ti in 16 formula units, made neutral, in the lowest arrangement found, stress-free: what makes it neutral changes", "rutile TiO₂ with 1 In for Ti and 1 M for Ti in 16 formula units, in the lowest arrangement found, stress-free: M changes"], "method": "Plane-wave PAW DFT in VASP 6.6.1 (a patched build, r10), at 0 K and without spin, in a neutral periodic cell, Ti₁₄InPO₃₂. It has a cutoff of 600 eV, mostly the GW potentials, a correction for Pulay stress, and 8 k-points, moved a quarter of a step off Γ. The learned potential PET-MAD relaxed all 6 distinct arrangements of the added and missing atoms. It then searched for distortions from 190 shaken starts, and PBEsol relaxed its lowest 6 minima and went on from the lowest. The arrangements had two searches, of which the second and longer favoured symmetric ones, and replaced the first only if PBEsol put it 3 meV per formula unit lower. Each functional relaxed the atoms and the lattice itself, and went on downhill wherever a vibration at Γ was unstable, alone or with a strain, whose stiffness was taken from the learned potential. So only distortions with this cell's period were tried. Each other phase has its own search and relaxations, in a cell and on a k-mesh of its own. The α-PbO₂-type cell had no test of its vibrations in DFT. HSE06's energies are for the r²SCAN+rVV10 structures, as PBEsol's on a fine k-mesh plus the hybrid's change from it on a coarse one.", "definitions": "A formula unit is that of the undoped host, TiO₂, with its share of any added or missing atoms. Energies have no zero-point or thermal part, and no surfaces. A cell's framework is the bonds of the cations on Ti's sites, up to 1.3 times each one's mean length. The cell counts as its phase while it keeps most of the ideal framework's bonds, gains few others, and keeps roughly its shape, so it may be tilted, distorted, or rebuilt around a dopant. Coordinations are Hoppe's effective ones.", "known_errors": ["Against measurements, where the first method is judged by marks that were set beforehand.", "The enthalpy from undoped rutile to anatase, brookite and α-PbO₂-type TiO₂, in r²SCAN+rVV10, PBEsol, the LDA and HSE06: 3 changes are off by 169%, 287%, 240% and 305% of their mean size (mark 50%); the sign is right in 0, 0, 0 and 0 of 3 (mark 100%). That misses.", "Every method here puts undoped anatase, brookite and α-PbO₂-type TiO₂ below rutile, though all three are measured to lie above it.", "In four cases, finer k-meshes moved these energies by up to 1.5 meV per formula unit (6% of that difference), and HSE06's by up to 4 meV (1% of that one).", "A doped cell is one arrangement, and not an average over them. So the arrangement, and the cell's shape, can decide the sign of a change, and of a trend with the share.", "The learned potential slightly favours polar forms. Of the first 135 cells that were searched again from another seed, two ended lower, by 1 and 4 meV per formula unit. "], "the anatase phase's energy over the rutile one's, in meV per formula unit": {"r²SCAN+rVV10": -12.6, "PBEsol": -60.1, "LDA": -19.0, "HSE06": -106.5, "methods_agree_on_the_sign": "yes"}, "the α-PbO₂-type phase's energy over the rutile one's, in meV per formula unit": {"r²SCAN+rVV10": -38.9, "PBEsol": -21.1, "LDA": -18.0, "HSE06": -26.1, "methods_agree_on_the_sign": "yes"}, "changes": {"from": "rutile TiO₂, stress-free", "the anatase phase's energy over the rutile one's, in meV per formula unit": {"r²SCAN+rVV10": -8.3, "PBEsol": 2.7, "LDA": 15.6, "HSE06": -15.2, "methods_agree_on_the_sign": "no"}, "the α-PbO₂-type phase's energy over the rutile one's, in meV per formula unit": {"r²SCAN+rVV10": -12.3, "PBEsol": 1.3, "LDA": 10.5, "HSE06": -19.9, "methods_agree_on_the_sign": "no"}}, "each_phase_in_r²SCAN+rVV10": {"rutile": {"space_group": "Cm", "a_b_c_A": [4.594, 4.594, 2.952], "volume_per_formula_unit_A3": 31.14, "mean_bond_A_and_coordination": {"Ti": [1.949, 5.8], "P": [1.662, 4.9], "In": [2.118, 6.0]}, "framework's_bonds": {"ideal": 96, "lost": 1, "new": 0}, "largest_shift_from_an_ideal_site_A": 0.38, "HSE06_gap_eV": 3.37}, "anatase": {"space_group": "Pm", "a_b_c_A": [3.716, 3.835, 9.721], "volume_per_formula_unit_A3": 34.64, "mean_bond_A_and_coordination": {"Ti": [1.938, 5.7], "In": [2.098, 4.8], "P": [1.554, 4.0]}, "framework's_bonds": {"ideal": 96, "lost": 2, "new": 0}, "largest_shift_from_an_ideal_site_A": 0.62, "HSE06_gap_eV": 3.66}, "α-PbO₂-type": {"space_group": "P1", "a_b_c_A": [4.545, 5.587, 4.873], "volume_per_formula_unit_A3": 30.93, "mean_bond_A_and_coordination": {"In": [2.142, 5.8], "Ti": [1.93, 5.3], "P": [1.562, 4.0]}, "framework's_bonds": {"ideal": 96, "lost": 2, "new": 0}, "largest_shift_from_an_ideal_site_A": 0.6, "HSE06_gap_eV": 4.25}}, "run_times": ["a search with the learned potential PET-MAD, 3 runs (48 atoms): 219 to 235 s each on 16 vCPUs (AMD EPYC, Intel Xeon).", "a search with the learned potential PET-MAD, 3 runs (48 atoms): 255 to 458 s each on 32 vCPUs (AMD EPYC, Intel Xeon).", "PBEsol relaxation in VASP, 17 runs (48 atoms): 160 to 1,233 s each on 32 vCPUs (AMD EPYC, Intel Xeon).", "PBEsol forces on displaced atoms in VASP, 21 runs (48 atoms): 1,215 to 4,150 s each on 32 vCPUs (AMD EPYC, Intel Xeon).", "r²SCAN+rVV10 relaxation in VASP, 5 runs (48 atoms): 544 to 1,829 s each on 32 vCPUs (AMD EPYC).", "PBEsol permittivity and Born charges by perturbation theory in VASP, 3 runs (48 atoms): 2,850 to 10,647 s each on 32 vCPUs (AMD EPYC, Intel Xeon).", "r²SCAN+rVV10 forces on displaced atoms in VASP, 14 runs (48 atoms): 846 to 2,140 s each on 32 vCPUs (AMD EPYC, Intel Xeon).", "r²SCAN+rVV10 relaxation under constant forces in VASP, 6 runs (48 atoms): 1,381 to 3,778 s each on 32 vCPUs (AMD EPYC).", "r²SCAN+rVV10 levels on a fine mesh in VASP (48 atoms): 1,347 s on 32 vCPUs (AMD EPYC).", "PBEsol relaxation under constant forces in VASP, 2 runs (48 atoms): 1,053 to 1,173 s each on 32 vCPUs (AMD EPYC).", "PBEsol levels on a fine mesh in VASP, 4 runs (48 atoms): 463 to 1,206 s each on 32 vCPUs (AMD EPYC, Intel Xeon).", "LDA relaxation in VASP, 3 runs (48 atoms): 276 to 942 s each on 32 vCPUs (AMD EPYC).", "LDA forces on displaced atoms in VASP, 8 runs (48 atoms): 211 to 1,846 s each on 32 vCPUs (AMD EPYC, Intel Xeon).", "LDA permittivity and Born charges by perturbation theory in VASP (48 atoms): 3,144 s on 32 vCPUs (Intel Xeon).", "LDA relaxation under constant forces in VASP, 2 runs (48 atoms): 627 to 686 s each on 32 vCPUs (AMD EPYC).", "LDA levels on a fine mesh in VASP (48 atoms): 774 s on 32 vCPUs (AMD EPYC).", "HSE06 single point in VASP, 3 runs (48 atoms): 1,606 to 2,409 s each on 32 vCPUs (AMD EPYC).", "dielectric-dependent hybrid single point in VASP (48 atoms): 1,757 s on 32 vCPUs (AMD EPYC)."]}